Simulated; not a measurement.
{"formula": "GaSb", "space_group": "F-43m", "property": "relaxed structure and ground state", "method": {"name": "r²SCAN+D3", "program": "dft", "in_general": "The crystal is relaxed with density functional theory in a plane-wave PAW code, using r²SCAN+D3, with spin. That is r²SCAN, a meta-GGA functional, with the D3(BJ) correction for dispersion forces. DFT starts from a learned potential's guess (PET-MAD or PET-OMat) where that lies near the starting structure, and from the starting structure too where the guess goes far. A few collinear magnetic orders are tried wherever a moment survives, and the relaxation keeps the starting symmetry unless such an order lowers it. All this is at 0 K, for perfectly ordered crystals, without zero-point energy, spin–orbit coupling or a Hubbard U. D3 adds an attraction between pairs of atoms, whose strength goes by their elements and their numbers of neighbours. It is used with Becke–Johnson damping and without its three-body term. D4 has one, but its pair terms differ too, since they depend on charges and have other fitted numbers. In the binding between layers, chains or molecules, that difference outweighed the triples in about half of 38 crystals that we compared. For some elements the pairs' strength can change abruptly with the number of neighbours, which put steps of up to 75 meV per atom in the energies of their measured crystals as we scaled the cells. Such steps turned up with Cr, Mn, Fe, Co, Ni, Ge, Mo, Tc, Ru, Pd, In, Sn, W, Re, Tl and Pb, though seldom with some of them."}, "values": {"volume_Å3_per_atom": 28.37, "density_g_per_cm3": 5.6, "formation_energy_eV_per_atom": -0.213, "band_gap_eV": 0.53, "least_direct_gap_eV": 0.53, "magnetic_order": "none"}, "structure": {"cell": {"a": 6.1}, "sites": [["Ga", "4a", 0, 0, 0], ["Sb", "4c", 0.25, 0.25, 0.25]], "relaxed_in": "r²SCAN+D3", "starting_structure": "a calculated one from the Materials Project", "before_relaxation": {"space_group": "F-43m", "cell": {"a": 6.137}, "sites": [["Ga", "4a", 0, 0, 0], ["Sb", "4c", 0.25, 0.25, 0.25]]}}, "notes_on_the_results": {"notes": ["Relaxed GaSb: space group F-43m, 2 atoms in the primitive cell, 28.37 Å³ per atom, 5.60 g/cm³", "Neighbours: Ga has 4 Sb at 2.64 Å [tetrahedron]. Sb has 4 Ga at 2.64 Å [tetrahedron].", "Formation energy: −0.213 eV per atom, from α-Ga (space group Cmce) and rhombohedral Sb (space group R-3m).", "Magnetism: no moments survive from a start with parallel spins.", "Band gap (r²SCAN+D3): 0.53 eV, direct, at Γ."]}, "run_times": {"this_calculation": ["r²SCAN+D3 single point, 2 runs (2 atoms): 3 s (9×9×9 k-mesh) and 10 s (6×6×6 k-mesh, spin-polarised) on 4 vCPUs (Intel Xeon).", "r²SCAN+D3 relaxation (2 atoms, 7×7×7 k-mesh, 4 steps): 8 s on 4 vCPUs (Intel Xeon).", "r²SCAN+D3 single point with band energies, 2 runs (2 atoms, 7×7×7 k-mesh): 2 s (bands at 9 k-points) and 4 s (bands at 83 k-points) on 4 vCPUs (Intel Xeon).", "s-dftd3, D3 dispersion energies at several volumes (2 atoms): 1 s on 4 vCPUs (AMD EPYC).", "Together these used 1.9 vCPU-minutes."]}}